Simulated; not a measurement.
{"title": "A matched pair for the selective deposition of Ru: RuO₄, with EtI as the inhibitor, on Ru(0001) and on SiOCH", "precursor": "RuO₄ [ruthenium tetroxide]", "inhibitor": "EtI [iodoethane]", "series": ["Selective deposition: RuO₄ [ruthenium tetroxide], after each inhibitor, on two surfaces. The first is bare Ru(0001), and the second is methylated amorphous SiO₂ (a model of SiOCH), with 2.8 Si–CH₃ and 1.4 OH per nm²"], "method": "Plane-wave PAW DFT, on periodic slabs. Learned potentials quenched any glass and proposed the poses and paths, and r²SCAN+rVV10 refined the lowest, so it gives the structures, bond lengths and charges. The other functionals' energies are single points on those structures, with hybrids only where the slab has a gap. A lower pose or path may exist, and only a few sorts of first reaction were searched. On a layer those were up to three sorts at what is left of the surface, and one attack on the inhibitor.", "known_errors": "Such calculations failed our test of whether they predict a measured selectivity. A kinetic rule, which we fixed beforehand, turned their energies into a call of growth on one surface, on the other, or with no selectivity. It was right for 22 of 50 published cases (44%), where always saying “no selectivity” is right for 25. Of the 25 selective cases it got 6 and had 3 backwards, and it called 9 of the other 25 selective. Where all the functionals agreed it was right for 19 of 38. On 24 further cases it got 11, as does that same guess. This tests the slabs, the energies and that rule together, and says nothing of any one energy's accuracy. The simpler comparisons of rates that are given here weren't tested themselves, and neither they nor the methods' agreement should be read as a forecast of whether or where a film grows. Each surface is one small, ideal patch, which is taken to stay as it is. A rate is that of the most reactive site that was found, however scarce, so a face with few such sites can seem as reactive as one with many. Steps, grain boundaries, dirt, later reactions, the precursor's decomposition in the gas and the growth of nuclei are left out, so a ratio of first steps' rates isn't a film's selectivity. This method's transition states missed our check against measurements: r²SCAN+rVV10 put 18 of 19, mostly of small molecules on silicon and metals, lower against the gas than experiments do, and was off by 0.38 eV on average (76% of their mean size, or 3.7 decades in a rate at 250 °C), and rev-vdW-DF2 by 0.30 eV (59%). A second check judged r²SCAN+rVV10's mean errors by pass marks that we fixed beforehand. Its measurements are mostly of small molecules, and its desorptions mostly of weakly bound ones, near 200 K. The 55 free-energy barriers to desorption from metals were 22% off, mostly too high, which passes, but is no better than guessing one value for all (rev-vdW-DF2 was 30% off, mostly too low, and misses). Without Au and Ag r²SCAN+rVV10's error is 32%, which would miss. The 31 on bare oxides and graphite were 18% off, which passes (rev-vdW-DF2 was 29% off, and misses). The 20 prefactors of desorption were 1.5 decades off, mostly too high, which only just passes, but is no better than guessing one value for all. The 16 free-energy barriers to a first reaction on metals were 26% off, mostly too low, which misses (rev-vdW-DF2 was 26% off, mostly too low, and misses). The 14 free-energy barriers to a layer's decomposition on metals were 51% off, mostly too high, which misses, and is no better than guessing one value for all (rev-vdW-DF2 was 50% off, and misses). The worst was four times too high, in a perfect layer that left its fragments no free site, and 3 more layers gave no value. The 10 chances that a precursor reacts at a collision were 4.2 decades off, too high in 8, which misses, and is no better than guessing one value for all (rev-vdW-DF2 was 4.0 decades off, too high in 8, and misses). About half of those references are our estimates from the dose that saturates a face, whereas the calculation is for its best site. The 12 chances that H₂ or CH₄ reacts at a collision with a metal were 1.6 decades off, too high in 12, which passes (rev-vdW-DF2 was 1.0 decades off, too high in 10, and passes). The 43 full layers' densities were 27% off, which misses. On metals the outcome was right for 42 of 43 molecules that react on heating, and 18 of 27 that leave whole, which misses. Another 5 of its slowest cases hadn't ended. No rate was checked for a precursor of Mo, Ru or Hf, on a native oxide, or for any precursor on a layer. The SiOCH slab may not be in its lowest form. ", "definitions": "Energies are electronic ones, in eV, with no zero-point term. A binding energy, a top and a reaction energy count from the surface and the molecule apart, and are negative where they lie lower. A reaction's top is its highest saddle, or what stands in for one, and its products may lie higher still. Its barrier is that top above the whole molecule's bound state, as it's given. No barrier was searched between that state and the gas or a path's start, so the desorption barrier is taken as the binding's size. A reaction's values are those of the site where its path was followed, and its product may lie lower at another. A table of the fastest reaction's rates takes each method's own fastest at each temperature. But on a layer each reaction's way in from the gas was followed too, and gives the top where it's the harder step. A star marks what is bound to the surface, and ·H a molecule or ligand that has taken up a hydrogen.", "rates": {"about": "Rates are by transition-state theory, from each named method's energies on r²SCAN+rVV10's structures, with a value for each temperature. The spread is the range of the methods' logarithms. rev-vdW-DF2 and optB88-vdW are close kin, so their agreement shows little. Gases are ideal, with their translation, rigid rotation, symmetry number and spin. Calculated vibrations are r²SCAN+rVV10's harmonic ones, of the whole molecule and of the surface's light atoms that it engages. A small imaginary one counts as real, and any under 50 cm⁻¹ is raised to that. Vibrations from the clean face are r²SCAN+rVV10's harmonic ones for the same sort of state without the inhibitor, so they leave out any entropy that crowding takes. Estimated vibrations come from a rule of ours, which turns a gas's rigid motions into soft vibrations and is fitted to calculated ones, so their prefactors are only typical ones. On 919 calculated states, most of them outside that fit, it misses the free energy's thermal part by 12% on average (about 13-fold in a rate at 280 °C), and by far more with bulky ligands, so it's shifted to match a like calculated state where there is one. Every site is taken to cover 0.2 nm², to match the calculated one, to ignore its neighbours and to trap each molecule that strikes it while it's empty. Desorption follows from that by detailed balance. “At once” marks a constant over kT/h, about 10¹³ s⁻¹, where this theory fails and no spread is given. A reaction's rate is how fast an unreacted site is converted for good, if that were its only reaction. A product can fall back until its by-product leaves, or until a further step uses it up, which is assumed to take a second. Only the time that a site spends unreacted is counted, so a rate can exceed that step's. A reaction with no barrier, whose product lies below the bound molecule, is taken straight from the gas, with no wait as that molecule, so its rate is an upper limit. An H atom that splits off an arriving molecule on a metal is assumed not to return. The rate includes the wait for a molecule, so it can't exceed the collisions, and methods that all reach that limit may still differ on the barrier. Tunnelling, other conformers and a weakly bound molecule's free gliding are left out, so the spread isn't the whole error. These are single steps on an ideal face, and not rates of growth.", "celsius": [150, 250, 350], "pressures_Pa": {"precursor": 10, "inhibitor": 100}}, "surfaces": {"Ru(0001)": {"is": "bare Ru(0001)", "work_function_eV": {"r²SCAN+rVV10": 5.15}}, "SiOCH": {"is": "methylated amorphous SiO₂ (a model of SiOCH), with 2.8 Si–CH₃ and 1.4 OH per nm²", "note": "This is one patch of 1.5 nm² of one glass, whose sites differ from each other and from other patches'. It has strained small rings, and hollows about 5 Å deep. Its methyls are all on top, where a real low-k film also has them inside, and often pores.", "slab's_band_edges_from_the_vacuum_eV": {"r²SCAN+rVV10": {"highest_filled": -7.73, "lowest_empty": -1.43}, "HSE06-D3(BJ)": {"highest_filled": -8.57, "lowest_empty": -1.24}}}}, "precursor_on_the_clean_surfaces": {"Ru(0001)": {"cell": "1.01 nm², 64 atoms before the gas, 3×3 k-points and 540 eV", "doubts": ["Some of these results are doubtful; see the notes after them."], "whole_molecule": {"held_by": "9 bonds between its O and the face's Ru and 1 bond between its Ru and the face's Ru", "shortest_distances_Å": {"its O to the face's Ru": 2.13, "its Ru to the face's Ru": 2.78}, "its_most_stretched_bond": "Ru–O, by 17%", "bader_charge_of_the_bound_molecule_e": -1.9, "binding_energy_eV": {"r²SCAN+rVV10": -4.76, "rev-vdW-DF2": -4.09, "optB88-vdW": -4.15, "spread": "0.67 eV (14%)"}, "vibrations": "calculated", "desorption": {"log10_prefactor_per_second_at_250_C": 16.8, "log10_rate_constant_per_second": {"r²SCAN+rVV10": [-39.2, -28.5, -21.2], "rev-vdW-DF2": [-31.1, -21.9, -15.7], "optB88-vdW": [-31.9, -22.5, -16.2], "spread": [8.1, 6.6, 5.5]}}}, "fastest_reaction_by_r²SCAN+rVV10_at_250_C": {"equation": "RuO₄ → RuO₃* + O*", "doubts": ["Some of these results are doubtful; see the notes after them."], "sort": "scission of its Ru–O bond", "lengths_at_its_top_Å": {"Ru–O, parting": 2.31}, "bader_charge_of_the_gas's_atoms_at_its_end_e": -2.4, "reaction_energy_eV": {"r²SCAN+rVV10": -5.64, "rev-vdW-DF2": -4.83, "optB88-vdW": -4.86, "spread": "0.81 eV (14%)"}, "vibrations": "calculated", "notes_on_the_results": {"doubts": ["One of its bonds parts where no saddle was located, so its saddle is that of another stage.", "Its reaction energy is that of a lower form of the product, to which no way was calculated."]}}, "notes_on_the_results": {"doubts": ["The search for poses also met a reacted state (RuO₄ → RuO₂* + O* + O*) at about -6.7 eV in r²SCAN+rVV10, below the bound molecule and every product on the surface that is given. No path to it is given, so the molecule may be held more firmly than these values and rates suggest.", "One of its paths starts from a minimum at about -5.3 eV in r²SCAN+rVV10, which lies below the bound molecule but wasn't counted as whole. A molecule that settles there is held more firmly, and may face higher barriers, than is given."]}}, "SiOCH": {"cell": "1.45 nm², 109 atoms before the gas, 1×1 k-points and 540 eV", "doubts": ["Some of these results are doubtful; see the notes after them."], "whole_molecule": {"held_by": "1 hydrogen bond between its O and the face's H", "shortest_distances_Å": {"its O to the face's H": 2.04}, "bader_charge_of_the_bound_molecule_e": -0.03, "binding_energy_eV": {"r²SCAN+rVV10": -0.6, "rev-vdW-DF2": -0.48, "optB88-vdW": -0.69, "HSE06-D3(BJ)": -0.7, "ωB97M-V": -0.58, "spread": "0.22 eV (37%)"}, "vibrations": "calculated", "desorption": {"log10_prefactor_per_second_at_250_C": 15.4, "log10_rate_constant_per_second": {"r²SCAN+rVV10": [9.5, 10.7, 11.4], "rev-vdW-DF2": [11.0, 11.9, 12.5], "optB88-vdW": [8.5, 9.8, 10.7], "HSE06-D3(BJ)": [8.4, 9.8, 10.6], "ωB97M-V": [9.8, 10.9, 11.6], "spread": [2.6, 2.1, 1.9]}}}, "fastest_reaction_by_r²SCAN+rVV10_at_250_C": {"equation": "C–H* + RuO₄ → C–(RuO₄·H)*", "doubts": ["Some of these results are doubtful; see the notes after them."], "sort": "addition of the face's C–H to two of its oxo ligands", "lengths_at_its_top_Å": {"C–H, parting": 1.49, "H–O, forming": 1.12, "O–C, forming": 2.27}, "bader_charge_of_the_gas's_atoms_at_its_end_e": -1.21, "reaction_energy_eV": {"r²SCAN+rVV10": -1.36, "rev-vdW-DF2": -1.07, "optB88-vdW": -1.23, "HSE06-D3(BJ)": -2.16, "ωB97M-V": -2.54, "spread": "1.47 eV (108%)"}, "vibrations": "calculated", "log10_prefactor_per_second_at_250_C": 11.5, "notes_on_the_results": {"doubts": ["Its reaction energy is that of a lower form of the product, to which no way was calculated."]}}, "other_reactions": [{"equation": "O–H* + RuO₄ → O–RuO₃(OH)*", "r²SCAN+rVV10": {"reaction_energy_eV": 0.54}, "notes_on_the_results": {"doubts": ["At 250 °C its product mostly falls back."]}}], "notes_on_the_results": {"doubts": ["The search for poses also met a reacted state at about -1.7 eV in r²SCAN+rVV10, below the bound molecule and every product on the surface that is given. No path to it is given, so the molecule may be held more firmly than these values and rates suggest."]}}}, "inhibitor_on_the_clean_surfaces": {"Ru(0001)": {"cell": "1.01 nm², 64 atoms before the gas, 3×3 k-points and 510 eV", "whole_molecule": {"held_by": "3 bonds between its I and the face's Ru", "shortest_distances_Å": {"its I to the face's Ru": 2.68}, "its_most_stretched_bond": "C–I, by 4%", "bader_charge_of_the_bound_molecule_e": 0.11, "binding_energy_eV": {"r²SCAN+rVV10": -1.62, "rev-vdW-DF2": -1.41, "optB88-vdW": -1.37, "spread": "0.25 eV (15%)"}, "vibrations": "calculated", "desorption": {"log10_prefactor_per_second_at_250_C": 16.3, "log10_rate_constant_per_second": {"r²SCAN+rVV10": [-2.1, 1.5, 3.8], "rev-vdW-DF2": [0.5, 3.5, 5.5], "optB88-vdW": [0.9, 3.9, 5.9], "spread": [3.0, 2.4, 2.1]}}}, "fastest_reaction_by_r²SCAN+rVV10_at_250_C": {"equation": "EtI → C₂H₄* + I* + H*, in which further bonds part too", "doubts": ["Some of these results are doubtful; see the notes after them."], "sort": "scission of one of its C–H bonds", "lengths_at_its_top_Å": {"C–H, parting": 1.17}, "bader_charge_of_the_gas's_atoms_at_its_end_e": -0.84, "reaction_energy_eV": {"r²SCAN+rVV10": -3.89, "rev-vdW-DF2": -3.39, "optB88-vdW": -3.15, "spread": "0.74 eV (19%)"}, "vibrations": "calculated", "log10_prefactor_per_second_at_250_C": 13.6, "notes_on_the_results": {"doubts": ["Another proposed path, which might be lower, came to nothing in DFT.", "Bonds other than its own changed too, and the energies include that.", "Its reaction energy is that of a lower form of the product, to which no way was calculated."]}}, "other_reactions": [{"equation": "EtI → I* + C₂H₅*", "r²SCAN+rVV10": {"reaction_energy_eV": -3.34}}]}, "SiOCH": {"cell": "1.45 nm², 109 atoms before the gas, 1×1 k-points and 540 eV", "whole_molecule": {"held_by": "1 hydrogen bond between its I and the face's H", "shortest_distances_Å": {"its I to the face's H": 2.67}, "bader_charge_of_the_bound_molecule_e": 0.04, "binding_energy_eV": {"r²SCAN+rVV10": -0.54, "rev-vdW-DF2": -0.53, "optB88-vdW": -0.73, "HSE06-D3(BJ)": -0.7, "ωB97M-V": -0.58, "spread": "0.20 eV (37%)"}, "vibrations": "calculated", "desorption": {"log10_prefactor_per_second_at_250_C": 16.5, "log10_rate_constant_per_second": {"r²SCAN+rVV10": [11.4, 12.4, 13.1], "rev-vdW-DF2": [11.6, 12.5, "at once"], "optB88-vdW": [9.2, 10.6, 11.5], "HSE06-D3(BJ)": [9.6, 10.9, 11.8], "ωB97M-V": [10.9, 12.0, 12.7], "spread": [2.4, 1.9, null]}}}, "fastest_reaction_by_r²SCAN+rVV10_at_250_C": {"equation": "O–H* + EtI → O–C₂H₅* + HI", "sort": "exchange of its I with the face's O–H", "lengths_at_its_top_Å": {"O–H, parting": 1.0, "C–I, parting": 3.28, "H–I, forming": 2.28, "C–O, forming": 2.32}, "reaction_energy_with_the_by_product_in_the_gas_eV": {"r²SCAN+rVV10": 0.25, "rev-vdW-DF2": 0.23, "optB88-vdW": 0.14, "HSE06-D3(BJ)": 0.23, "spread": "0.11 eV (44%)"}, "desorption_barrier_of_the_by_product_eV": {"r²SCAN+rVV10": 0.3, "rev-vdW-DF2": 0.29, "optB88-vdW": 0.34, "HSE06-D3(BJ)": 0.35, "spread": "0.06 eV (20%)"}, "vibrations": "calculated", "log10_prefactor_per_second_at_250_C": 13.0}}}, "inhibitor_layers": {"Ru(0001)": {"form": "a layer of C₂H₄ and I from EtI, held by C–Ru bonds (EtI → C₂H₄* + I* + ½ H₂)", "doubts": ["Some of these results are doubtful; see the notes after them."], "molecules_in_the_cell": 4, "molecules_per_nm2": 2.5, "height_Å": 2.7, "bonds_to_the_face_of_its_largest_fragment": {"C–Ru": {"for_each_molecule": 4.0, "mean_Å": 2.29}}, "share_of_the_face_hidden_from_above": 0.78, "widest_opening_from_above_Å": 2.9, "widest_opening_with_one_missing_Å": 5.2, "energy_of_adding_the_first_eV": {"r²SCAN+rVV10": -3.25, "rev-vdW-DF2": -2.88, "optB88-vdW": -2.7, "spread": "0.55 eV (17%)"}, "notes_on_the_results": {"doubts": ["A lone molecule's first product reacted further as DFT relaxed it, and the layer is of what it became. In a crowded layer that might not happen."]}}, "SiOCH": {"no_layer": "No layer was built, since by r²SCAN+rVV10 the whole molecule leaves within a second even at 100 °C, and no reaction that was found would leave a lasting product within an hour at 1 kPa and up to 400 °C."}}, "precursor_on_a_full_layer": {"Ru(0001)": {"cell": "1.57 nm², with 128 atoms in the slab and its layer, 2×2 k-points and a cutoff of 540 eV", "doubts": ["Some of these results are doubtful; see the notes after them."], "not_searched": ["No further reaction was searched, since in the learned potential the precursor reacts freely with the face itself."], "whole_molecule": {"held_by": "bonding of its O to the face's Ru", "shortest_distances_Å": {"its O to the face's Ru": 1.94}, "height_of_its_Ru_above_the_undisturbed_layer's_highest_heavy_atom_Å": 0.6, "bader_charge_of_the_bound_molecule_e": -1.43, "binding_energy_eV": {"r²SCAN+rVV10": -3.36, "rev-vdW-DF2": -2.93, "optB88-vdW": -3.17, "spread": "0.43 eV (13%)"}, "vibrations": "estimated", "desorption": {"log10_prefactor_per_second_at_250_C": 17.7, "log10_rate_constant_per_second": {"r²SCAN+rVV10": [-22.1, -14.4, -9.3], "rev-vdW-DF2": [-17.1, -10.4, -5.9], "optB88-vdW": [-19.9, -12.7, -7.8], "spread": [5.0, 4.0, 3.4]}}}, "notes_on_the_results": {"doubts": ["The search moved inhibitors by up to 1.8 Å across the face, and the energies include that. No barrier to those moves was calculated, so the layer may block more than this shows."]}}}, "precursor_on_a_layer_with_one_molecule_missing": {"Ru(0001)": {"cell": "1.57 nm², with 121 atoms in the slab and its layer, 2×2 k-points and a cutoff of 540 eV", "not_searched": ["No further reaction was searched, since in the learned potential the precursor reacts freely with the face itself."], "whole_molecule": {"held_by": "bonding of its O to the face's Ru and bonding of its Ru to the face's Ru", "shortest_distances_Å": {"its O to the face's Ru": 1.94}, "height_of_its_Ru_above_the_undisturbed_layer's_highest_heavy_atom_Å": 0.5, "bader_charge_of_the_bound_molecule_e": -1.44, "binding_energy_eV": {"r²SCAN+rVV10": -4.65, "rev-vdW-DF2": -4.07, "optB88-vdW": -4.21, "spread": "0.58 eV (12%)"}, "vibrations": "estimated", "desorption": {"log10_prefactor_per_second_at_250_C": 17.7, "log10_rate_constant_per_second": {"r²SCAN+rVV10": [-37.5, -26.9, -19.8], "rev-vdW-DF2": [-30.6, -21.3, -15.1], "optB88-vdW": [-32.2, -22.6, -16.2], "spread": [6.9, 5.6, 4.7]}}}, "fastest_reaction_by_r²SCAN+rVV10_at_250_C": {"equation": "RuO₄ → its products* (Ru–O parted)", "doubts": ["Some of these results are doubtful; see the notes after them."], "sort": "the reaction of a pose as DFT relaxed it", "reaction_energy_eV": {"r²SCAN+rVV10": -5.55, "rev-vdW-DF2": -4.91, "optB88-vdW": -4.96, "spread": "0.64 eV (12%)"}, "vibrations": "estimated", "notes_on_the_results": {"doubts": ["No barrier was found on the path to its product, so its rate is an upper limit.", "That nothing hinders its way from the gas is the learned potential's finding alone."]}}, "other_reactions": [{"equation": "RuO₄ → RuO₃* + O*", "r²SCAN+rVV10": {"reaction_energy_eV": -5.53}}]}}, "comparison": {"about": "These are calculated steps on ideal slabs, and no forecast of whether or where a film grows, even where the methods agree. A rule that we built on such steps called 22 of 50 published cases of selective deposition rightly (44%), where always saying “no selectivity” gets 25. What follows comes from the same states as the rates above. The precursor's uptake is how often an empty site gains it for at least a second. Where the bound molecule stays that long, every collision is assumed to count, less any that a calculated saddle before that state turns back. Otherwise it's the collisions times the chance of its likeliest reaction that leaves its central atom there. It has a range where a product can fall back or carry that atom off, or where the whole molecule, if it ignored its neighbours, would fill most sites but leaves within a second, as the further step that uses that state up takes a second or no time. Where r²SCAN+rVV10 has a by-product leave within that second, its calculated exit is the further step, and gives no range. By our own criterion the inhibitor stays where a lone molecule takes the layer's form within 100 s at 100 Pa, and then can't return to the gas within a second. A form that loses an H to a metal, or an acidic one to a bare metallic nitride's N or a metal's adsorbed O (whose hop to the metal is assumed), stays instead unless it's over 0.2 eV uphill in free energy, with that H adsorbed or gone as H₂ at 0.1 Pa, and always where we lack the H's energy. The layer is then taken to be complete, unless heat removes one of its molecules, or takes one over the top of a scission on a metal (other than a β hydrogen's), within a second, which may only thin it, and the precursor then has no rate. Nor has it where a form that wouldn't last crosses such a top, or loses one of two fragments other than H, sooner than it returns to the gas. Otherwise, where no form stays the surface is taken to be clean, though a few molecules may still break there, and where only another form does, whose layer wasn't calculated, the precursor has no rate. A layer is full by our own cut-off on what a further molecule gains, and a missing molecule's site is as it was before the inhibitor came. Further bonds, cross-links and reactions of a molecule's leftover ligands are left out, and only a few sorts of loss were searched. A form that has given off a by-product is assumed not to return, though on a hydroxylated oxide it might, by taking a neighbouring OH's proton.", "the_inhibitor's_fate": {"Ru(0001)": {"note": "These leave out its decomposition, which has no calculated rate.", "r²SCAN+rVV10": ["stays as fragments unless it decomposes", "stays as fragments unless it decomposes", "stays as fragments unless it decomposes"], "rev-vdW-DF2": ["stays as fragments unless it decomposes", "stays as fragments unless it decomposes", "stays as fragments unless it decomposes"], "optB88-vdW": ["stays as fragments unless it decomposes", "stays as fragments unless it decomposes", "stays as fragments unless it decomposes"]}, "SiOCH": {"r²SCAN+rVV10": ["reacts too slowly to stay", "reacts too slowly to stay", "reacts too slowly to stay"], "rev-vdW-DF2": ["reacts too slowly to stay", "reacts too slowly to stay", "reacts too slowly to stay"], "optB88-vdW": ["reacts too slowly to stay", "reacts too slowly to stay", "reacts too slowly to stay"], "HSE06-D3(BJ)": ["reacts too slowly to stay", "reacts too slowly to stay", "reacts too slowly to stay"]}}, "log10_of_the_precursor's_uptake_on_Ru(0001)_over_that_on_SiOCH": {"without the inhibitor": {"r²SCAN+rVV10": [13.2, 11.5, 10.2], "rev-vdW-DF2": [13.8, 11.9, 10.6], "optB88-vdW": [12.0, 10.5, 9.5], "spread": [1.8, 1.4, 1.1]}}, "at_250_C": {"the inhibitor": "By r²SCAN+rVV10, on Ru(0001) the inhibitor stays as fragments unless it decomposes, and on SiOCH it reacts too slowly to stay. On Ru(0001) the layer is of what a lone molecule went on to become (EtI → C₂H₄* + I* + ½ H₂) after scission of one of its C–H bonds, which might not happen in a crowd. On Ru(0001) one more molecule would still lower the free energy, by about 0.3 eV, so a real layer may be denser, and may block better. On Ru(0001) no rate is given for the layer's loss by heat or H₂. The film's own surface is like Ru(0001), so in this model further doses of the inhibitor would fare on the film as they do there.", "without the inhibitor": "By r²SCAN+rVV10, on Ru(0001) the precursor binds by 4.8 eV and stays, and is assumed to be taken up at every collision, which is an upper limit, as any barrier on its way in is left out. On SiOCH the precursor is taken up by reacting (C–H* + RuO₄ → C–(RuO₄·H)*), at about 10^-7 s⁻¹. On SiOCH a reaction whose path wasn't found could be faster. Its calculated uptake is at least tenfold faster on Ru(0001) by all 3 methods."}}, "run_times": {"about": "Measured hours of all the calculations that this pair draws on, most of which other records share. A card is a GPU.", "programs": ["dft", "dft", "PET-MAD-S 1.6.0", "simple-dftd3 1.7"], "r²SCAN+rVV10": {"core_hours": 805.34}, "rev-vdW-DF2": {"core_hours": 98.72}, "optB88-vdW": {"core_hours": 129.08}, "HSE06-D3(BJ)": {"core_hours": 4.58, "card_hours": 0.05}, "ωB97M-V": {"core_hours": 2.64, "card_hours": 0.11}, "searches, and other runs": {"core_hours": 221.73, "card_hours": 0.12}}}